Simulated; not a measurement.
{"formula": "ScPdZn3", "space_group": "Pm-3m", "property": "orbital make-up of the electronic states", "method": {"name": "r²SCAN, with Löwdin's projections of the states", "program": "our DFT code", "known_error": "In our tests on 61 crystals, our DFT code and VASP agreed within 0.05 eV on a centre and 1 point on a share nine times in ten, but another choice of orbitals often changes a share by 10 to 60% of itself, and typically moves a centre by 0.1 eV, or by 0.3 for an early metal's d and 0.7 for a metal's p."}, "notes": ["Our DFT code projects the states on free atoms' orbitals, made orthogonal by Löwdin's method, and our own script averages over energy, so counts and shares are approximate.", "A shell's centre is the mean energy of the middle 80% of its filled states, over all its element's atoms, and its marks are the means around their 10% and 90% points. Its count includes its share of the bonds, so a formally empty shell has one too.", "In our tests against measurement (in arXiv:1505.05245 and arXiv:2007.11150), r²SCAN put the d states of Zn and Cd 1.6 to 3.2 eV too high.", "Energies are from the Fermi level, and states are counted down to −12 eV, or −17 for Sc 3d and Zn 3d. A shell may have gaps between its marks, so its centre is a mean and needn't be a level. Weight in a distant band can pull a mark far out, and the centre too.", "Densities of states are of both spins, and are converged to about 5%, except beside narrow peaks and in dips. Those at the Fermi level are averaged over about 0.1 eV, so beside a steep edge they take in its tail.", "The rest of the states lies in shells that aren't named, such as most elements' outer s, or in no orbital, as between the atoms. Most metals' empty p shells aren't projected on, so their neighbours' counts and shares take in part of that weight.", "The d shell of Sc is wide enough to take in part of the neighbours' states, so its weight in the filled states and at the Fermi level can be too high."], "structure": {"cell": {"a": 6.223}, "sites": [["Sc", "3c", 0, 0.5, 0.5], ["Pd", "3d", 0.5, 0, 0], ["Zn", "1b", 0.5, 0.5, 0.5], ["Zn", "8g", 0.218, 0.218, 0.218]], "relaxed_in": "r²SCAN", "starting_structure": "a calculated one from the Alexandria database"}, "values": {"filled_shells": {"Sc 3d": {"electrons_per_atom": 2.2, "centre_eV": -1.68, "lower_mark_eV": -5.5, "upper_mark_eV": -0.1}, "Pd 4d": {"electrons_per_atom": 9.5, "centre_eV": -3.42, "lower_mark_eV": -5.3, "upper_mark_eV": -2.2}, "Zn 3d": {"electrons_per_atom": 10.0, "centre_eV": -7.23, "lower_mark_eV": -7.6, "upper_mark_eV": -6.7}}, "states_at_the_fermi_level_per_eV_per_atom": 0.51, "mean_states_per_eV_per_atom_in_ranges_from_the_fermi_level": {"−1.5 to 0 eV": 0.49, "−0.3 to 0 eV": 0.62, "0 to 0.3 eV": 0.34, "0 to 1.5 eV": 0.42}, "shares_at_the_fermi_level_percent": {"Sc 3d": 57, "Pd 4d": 6, "Zn 3d": 1, "the rest": 36}, "states_at_the_fermi_level_per_eV_per_atom_of_its_element": {"Sc 3d": 1.46, "Pd 4d": 0.15, "Zn 3d": 0.012}}, "ground_state": {"method": "r²SCAN", "program": "our DFT code", "energy_above_hull_meV_per_atom": 8, "magnetic_order": "none"}, "notes_on_the_results": {"notes": ["Within 1.5 eV of the Fermi level the density of states, per eV and atom and averaged over about 0.1 eV, is highest (0.67) at −0.15 eV. It stays above half of that from −1.13 to +0.13 eV. Within 1.5 eV of the Fermi level it is lowest (0.26) at the lower end of that range."]}, "run_times": {"this_property": ["Our DFT code, r²SCAN single point with density of states (15 atoms, 6×6×6 k-mesh, 11×11×11 k-mesh for the density of states): 16 s on 16 vCPUs (AMD EPYC)."]}}